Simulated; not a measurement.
{"property": "core-level binding energies and their shifts (XPS)", "surface": "hydroxylated wurtzite ZnO(0001), with 5.6 bridging OH per nm²", "species": "AlCl3 (aluminium trichloride), after a reaction on the surface. It is split into AlCl2 (bonded to the surface's O and Zn) and Cl (bonded to the surface's Zn). Within the adsorbate 1 Al–Cl bond opened. Within the slab 6 Zn–O bonds opened.", "structure_from": "r²SCAN+rVV10 in our DFT code relaxed it, after a search with a learned potential. That search was for the whole adsorbate and met this product on the way, so other products may lie lower, and the barrier to it wasn't calculated. In that functional it lies at -4.99 eV from the clean slab and the free adsorbate.", "series": ["Core levels of the products of the adsorption of the methylaluminium chlorides on hydroxylated wurtzite ZnO(0001), with 5.6 bridging OH per nm², changing the number of Cl", "Core levels of the products of the adsorption of compounds of Al on hydroxylated wurtzite ZnO(0001), with 5.6 bridging OH per nm², changing the ligands", "Core levels of the products of the adsorption of the compounds MCl3 on hydroxylated wurtzite ZnO(0001), with 5.6 bridging OH per nm², changing the central atom M", "Core levels of the products of the adsorption of AlCl3 on hydroxylated (0001) faces of semiconductors, changing the compound", "Core levels of the products of the adsorption of AlCl3 on hydroxylated crystalline oxides, changing the oxide"], "slab": "The slab was cut from the bulk crystal, with 4 bilayers, of which the lowest 2 are held. It has one OH for every two top Zn, at places that were sought with the learned potential PET-MAD and ranked in r²SCAN+rVV10. Its back has H on half of the O, which fills its bands. Here its cell has 12 H, 54 O, 48 Zn, Al and 3 Cl in all, on 1.08 nm², which makes 0.92 of the added species per nm². The slab is undoped, so the field of the crystal's spontaneous polarisation isn't screened by carriers.", "definition": "A binding energy is the energy that takes one electron out of that atom's core shell, with the other electrons relaxed and the nuclei held, as in the main line of an X-ray photoelectron spectrum (XPS). It counts from the clean face's vacuum level, with the substrate's own lines held where they are on the clean face, as spectra are aligned in practice. A measured spectrum counts from the sample's Fermi level, and so lies several eV lower, so it's the distances between the lines here, the substrate's included, that compare with one. A shift is this line less the other, so that a positive one is a higher binding energy. Its initial-state part is the change in the depth of the shell's Kohn–Sham level without a hole, and its final-state part is the rest, which is negative where the hole is better screened. Satellites, multiplets and vibrations are left out.", "method": "Plane-wave PAW DFT in VASP 6.6.1, in r²SCAN, HSE06 and PBEsol, all on that one structure, with a cutoff of 450 eV, real-space projectors, Gaussian smearing of 0.05 eV, the Γ point, and the Coulomb kernel cut off across the vacuum. The PAW files are H, O, Zn, Al_GW and Cl_GW. Each energy is the difference of two self-consistent total energies, with and without the hole (ΔSCF). The hole is spherical and has no spin, and the rest of the core is frozen. The runs have no spin. The electron leaves the slab. Our own classical correction turns the thin slab, with a hole in every cell, into a thick solid with one hole. It treats the hole as a charge in a layered dielectric (after Komsa and Pasquarello, Phys. Rev. Lett. 110, 095505, 2013), whose permittivity is the slab's own answer to a field in r²SCAN. With a hole the bands' fillings are held, with few or no empty bands, so VASP's warnings of too few bands and of their order are expected. The energy is minimised until a step gains under 3 meV, or for at most 16 steps (twice, if those still gain over 30), in PBEsol from the ground state's orbitals, and then in each other functional from the last one's. That aims at the state which grows out of the ground state, though where the hole pulls an empty level down, electrons can drift into it. Charges are Bader's, from critic2, and count the hole's own. They're only a rough guide to a shift, since a hole makes its atom's basin swell, and the border between two atoms of one element moves easily. So a species' gain of Bader electrons overstates what the hole draws from the slab, most of all where its atom is bonded to the surface. A bond here is a distance within about 0.4 Å of the sum of two covalent radii.", "scale": "The calculation gives only differences, so each functional is made to match one measured line of each element, which no shift depends on: Al 2p3/2 at 72.7 eV from the Fermi level in aluminium (as given by Preobrajenski et al., 2021), with HSE06 made to match r²SCAN on AlCl3 gas instead; Cl 2p3/2 at 207.39 eV in HCl gas (as given by Beach, 1985); Zn 2p3/2 at 1021.8 eV from the Fermi level in zinc (as given by the X-Ray Data Booklet), with HSE06 made to match r²SCAN on ZnMe2 gas instead; O 1s at 539.9 eV in H2O gas (as given by Ozaki et al., 2016). ", "known_errors": "Our lab check was on OH, water and small molecules on oxides, half of them on TiO₂. r²SCAN missed 14 measured shifts between two lines of one element in one sample by 0.30 eV on average, or 11% of their mean size (HSE06 by 0.31 eV and PBEsol by 0.29 eV), and by 1.1 at most, and had the right sign in 14 of the 14 of 0.2 eV or more. It missed 4 distances between lines of unlike elements by 0.34 eV on average, or 0.16% (HSE06 by 0.26 eV and PBEsol by 0.53 eV), and by 0.5 at most. That met our own marks. It had no case like this one, with such a species on this sort of substrate, so these values' errors may be larger. The scale of Al and Zn is set in a metallic crystal, and carries over to other materials less well. On such scales r²SCAN's binding energies of gases were off from measurements by -0.1 to +0.1 eV for Sn, -1.2 to -0.3 eV for Ti, -1.1 to -0.3 eV for Cr, +0.3 to +0.4 eV for Fe and +0.2 to +0.9 eV for Co (at most 0.3%), and no other element was tested. A distance between such a line and another element's has that error too, and shifts between like compounds should be surer. On the molecules by which we chose the PAW files, r²SCAN's shifts differed on average from those of all-electron PySCF, whose whole core relaxes, by 0.15 eV for Al (6%; 6 molecules; 0.09 eV in the final-state part alone), 0.09 eV for Cl (3%; 7 molecules; 0.03 eV in the final-state part alone), 0.14 eV for Zn (6%; 3 molecules; 0.29 eV in the final-state part alone) and 0.03 eV for O (2%; 8 molecules; 0.05 eV in the final-state part alone). In tests on a few insulators and semiconductors, a line moved by 0.03 eV on average and 0.16 at most with the holes twice as far apart, at the same coverage (21 holes, in PBEsol); by 0.03 eV on average and 0.10 at most with a thicker slab (9 holes, in PBEsol); by 0.01 eV on average and 0.08 at most with a finer k-mesh (15 holes, in PBEsol); by 0.03 eV on average and 0.13 at most with a cutoff of 600 eV and exact projectors (9 holes, in r²SCAN). Between our thin slabs of one compound, the distance of the substrate's own lines from each other varies by up to about 0.4 eV (0.7 in SrTiO₃). No shift of a surface species from a free molecule was checked against measurements, and such a one also has the error of the face's vacuum level. The lines are for this coverage, and include the field of the species in the other cells. In three PBEsol tests outside metals, a quarter of the coverage moved a line by 0.14 to 0.37 eV, or 14 to 27% of the species' change to the vacuum level. A line also depends on its structure: bonds 0.02 Å shorter moved one molecule's Hf 4f by 0.22 eV.", "substrate": {"about": "Its own lines are of a hole on one atom near the clean slab's middle, which is only 5 Å under its outermost atoms, moved by their initial-state shifts to the mean of that element's atoms there.", "doubt": "This polar slab has a field of its own, which tilted the inner levels by about 0.14 eV a bilayer in a PBEsol test of one ending. That lowers the top's lines against the substrate's own by roughly 0.2 eV, which isn't taken out, and can be most of a shift.", "binding_energy_eV": {"Zn 2p3/2": {"r²SCAN": 1024.07, "HSE06": 1024.06, "PBEsol": 1024.09}, "O 1s": {"r²SCAN": 533.28, "HSE06": 533.11, "PBEsol": 533.52}}, "standard_deviation_of_those_atoms'_levels_in_r²SCAN_eV": {"Zn": 0.13, "O": 0.07}, "electronic_permittivity_in_the_slab's_middle_in_r²SCAN": 4.5, "change_of_the_vacuum_level_from_the_clean_face's_in_r²SCAN_eV": 2.2}, "lines": [{"line": "Al 2p3/2", "atom": "Al1", "which_is": "Al in AlCl2, bonded to 2 Cl, and to 2 O of the surface", "atoms_like_it_with_itself": 1, "bond_lengths_ang": {"Cl": [2.1, 2.22], "surface O": [1.75, 1.75]}, "height_over_the_clean_face's_outermost_heavy_atom_ang": 1.4, "binding_energy_eV": {"r²SCAN": 77.92, "HSE06": 77.85, "PBEsol": 77.69}, "shifts": [{"from": "free AlCl3's Al bonded to 3 Cl", "eV": {"r²SCAN": -4.72, "HSE06": -4.78, "PBEsol": -4.71}, "initial-state_part_in_r²SCAN_eV": -3.62, "final-state_part_in_r²SCAN_eV": -1.1}], "in_r²SCAN": {"bader_charge_without_and_with_the_hole_e": [2.44, 2.77], "species'_gain_of_bader_electrons_with_the_hole": 0.32, "correction_for_the_hole's_images_already_included_eV": 3.32}}, {"line": "Cl 2p3/2", "atom": "Cl2", "which_is": "Cl, bonded to Zn of the surface", "atoms_like_it_with_itself": 1, "bond_lengths_ang": {"surface Zn": [2.37]}, "height_over_the_clean_face's_outermost_heavy_atom_ang": 0.6, "binding_energy_eV": {"r²SCAN": 201.52, "HSE06": 201.45, "PBEsol": 201.6}, "shifts": [{"from": "free AlCl3's Cl bonded to Al", "eV": {"r²SCAN": -4.91, "HSE06": -4.98, "PBEsol": -4.85}, "initial-state_part_in_r²SCAN_eV": -2.92, "final-state_part_in_r²SCAN_eV": -1.99}], "in_r²SCAN": {"bader_charge_without_and_with_the_hole_e": [-0.68, 0.02], "species'_gain_of_bader_electrons_with_the_hole": 0.28, "correction_for_the_hole's_images_already_included_eV": 3.05}}, {"line": "Cl 2p3/2", "atom": "Cl3", "which_is": "Cl in AlCl2, bonded to Al, and to Zn of the surface", "atoms_like_it_with_itself": 1, "bond_lengths_ang": {"Al": [2.22], "surface Zn": [2.42]}, "height_over_the_clean_face's_outermost_heavy_atom_ang": 1.0, "binding_energy_eV": {"r²SCAN": 202.8, "HSE06": 202.77, "PBEsol": 202.78}, "shifts": [{"from": "free AlCl3's Cl bonded to Al", "eV": {"r²SCAN": -3.63, "HSE06": -3.66, "PBEsol": -3.67}, "initial-state_part_in_r²SCAN_eV": -2.07, "final-state_part_in_r²SCAN_eV": -1.56}], "in_r²SCAN": {"bader_charge_without_and_with_the_hole_e": [-0.76, -0.01], "species'_gain_of_bader_electrons_with_the_hole": 0.2, "correction_for_the_hole's_images_already_included_eV": 3.19}}, {"line": "Cl 2p3/2", "atom": "Cl4", "which_is": "Cl in AlCl2, bonded to Al", "atoms_like_it_with_itself": 1, "bond_lengths_ang": {"Al": [2.1]}, "height_over_the_clean_face's_outermost_heavy_atom_ang": 3.5, "binding_energy_eV": {"r²SCAN": 202.37, "HSE06": 202.34, "PBEsol": 202.4}, "shifts": [{"from": "free AlCl3's Cl bonded to Al", "eV": {"r²SCAN": -4.06, "HSE06": -4.09, "PBEsol": -4.04}, "initial-state_part_in_r²SCAN_eV": -3.1, "final-state_part_in_r²SCAN_eV": -0.96}], "in_r²SCAN": {"bader_charge_without_and_with_the_hole_e": [-0.82, 0.04], "species'_gain_of_bader_electrons_with_the_hole": 0.16, "correction_for_the_hole's_images_already_included_eV": 3.62}}, {"line": "Zn 2p3/2", "atom": "Zn5", "which_is": "surface Zn bonded to 3 O, and to Cl of the species", "atoms_like_it_with_itself": 2, "bond_lengths_ang": {"O": [1.94, 1.96, 1.97], "species Cl": [2.37]}, "height_over_the_clean_face's_outermost_heavy_atom_ang": -1.3, "binding_energy_eV": {"r²SCAN": 1024.5, "HSE06": 1024.51, "PBEsol": 1024.46}, "shifts": [{"from": "the substrate's own line", "eV": {"r²SCAN": 0.43, "HSE06": 0.45, "PBEsol": 0.37}, "initial-state_part_in_r²SCAN_eV": 0.34, "final-state_part_in_r²SCAN_eV": 0.09}], "in_r²SCAN": {"bader_charge_without_and_with_the_hole_e": [1.25, 1.82], "range_of_the_like_atoms'_initial-state_shifts_from_this_one_eV": [0.0, 0.2], "correction_for_the_hole's_images_already_included_eV": 2.9}}, {"line": "O 1s", "atom": "O6", "which_is": "surface O bonded to H and Zn, and to Al of the species", "atoms_like_it_with_itself": 2, "bond_lengths_ang": {"H": [0.99], "Zn": [2.01], "species Al": [1.75]}, "hydrogen_bonds": ["donated to O, 1.76 Å from the H"], "height_over_the_clean_face's_outermost_heavy_atom_ang": 0.6, "binding_energy_eV": {"r²SCAN": 534.97, "HSE06": 534.89, "PBEsol": 534.97}, "shifts": [{"from": "the substrate's own line", "eV": {"r²SCAN": 1.69, "HSE06": 1.78, "PBEsol": 1.44}, "initial-state_part_in_r²SCAN_eV": 0.28, "final-state_part_in_r²SCAN_eV": 1.41}], "in_r²SCAN": {"bader_charge_without_and_with_the_hole_e": [-1.48, -0.9], "range_of_the_like_atoms'_initial-state_shifts_from_this_one_eV": [0.0, 0.12], "correction_for_the_hole's_images_already_included_eV": 3.13}}, {"line": "Zn 2p3/2", "atom": "Zn7", "which_is": "surface Zn bonded to 4 O", "atoms_like_it_with_itself": 3, "bond_lengths_ang": {"O": [1.99, 2.03, 2.03, 2.12]}, "height_over_the_clean_face's_outermost_heavy_atom_ang": -1.1, "binding_energy_eV": {"r²SCAN": 1024.53, "HSE06": 1024.56, "PBEsol": 1024.45}, "shifts": [{"from": "the substrate's own line", "eV": {"r²SCAN": 0.46, "HSE06": 0.5, "PBEsol": 0.37}, "initial-state_part_in_r²SCAN_eV": 0.16, "final-state_part_in_r²SCAN_eV": 0.3}], "in_r²SCAN": {"bader_charge_without_and_with_the_hole_e": [1.31, 1.88], "range_of_the_like_atoms'_initial-state_shifts_from_this_one_eV": [-0.07, 0.14], "correction_for_the_hole's_images_already_included_eV": 2.9}}, {"line": "O 1s", "atom": "O8", "which_is": "surface O bonded to H and 2 Zn", "atoms_like_it_with_itself": 2, "bond_lengths_ang": {"H": [0.96], "Zn": [2.04, 2.11]}, "hydrogen_bonds": ["accepted from O, 1.77 Å from the H"], "height_over_the_clean_face's_outermost_heavy_atom_ang": 0.2, "binding_energy_eV": {"r²SCAN": 534.38, "HSE06": 534.27, "PBEsol": 534.48}, "shifts": [{"from": "the substrate's own line", "eV": {"r²SCAN": 1.11, "HSE06": 1.15, "PBEsol": 0.95}, "initial-state_part_in_r²SCAN_eV": 0.06, "final-state_part_in_r²SCAN_eV": 1.05}], "in_r²SCAN": {"bader_charge_without_and_with_the_hole_e": [-1.3, -0.81], "range_of_the_like_atoms'_initial-state_shifts_from_this_one_eV": [0.0, 0.06], "correction_for_the_hole's_images_already_included_eV": 3.02}}], "agreement_of_the_functionals": {"shifts_whose_sign_they_agree_on": 8, "shifts_whose_sign_they_disagree_on": 0, "their_mean_span": "0.13 eV, or 5% of the shifts' mean size"}, "clean_face's_top_atoms'_binding_energies_in_r²SCAN_eV": ["O bonded to H and 3 Zn, 0.0 Å deep: 534.63", "Zn bonded to 5 O, 1.1 Å deep: 1024.53", "Zn bonded to 4 O, 1.4 Å deep: 1024.38", "O bonded to 4 Zn, 1.7 Å deep: 533.29", "O bonded to 4 Zn, 2.1 Å deep: 533.06"], "structure": {"about": "In Å, with z along the outward normal. The atoms with lines are numbered, and the rest of the species and the slab's nearest atoms follow.", "cell_ang": [[11.174, 0.0, 0.0], [-5.587, 9.677, 0.0], [0.0, 0.0, 25.0]], "atoms": ["Al1 0.00 0.00 0.00", "Cl2 4.39 3.26 -0.79", "Cl3 2.16 0.41 -0.35", "Cl4 -0.40 -0.05 2.06", "Zn5 5.05 2.04 -2.71", "O6 -0.32 -1.50 -0.84", "Zn7 2.36 3.64 -2.54", "O8 7.74 1.91 -1.16", "H 7.07 2.02 -0.48", "H 0.19 -2.34 -0.69", "O -0.81 1.29 -0.86", "H -1.76 1.53 -0.70", "O 5.90 0.40 -3.31", "O 6.12 3.55 -3.36", "O 3.16 1.93 -3.27", "O 3.37 5.23 -3.20", "Zn -0.54 -1.40 -2.83", "O 0.51 3.36 -3.34", "Zn 7.93 3.27 -2.67", "Zn 7.76 0.28 -2.49", "O 1.29 5.07 -1.41", "Zn 2.35 0.24 -2.76", "O 8.89 1.73 -3.42", "O 6.63 5.88 -1.16", "Zn 5.26 5.15 -2.55", "H 1.26 5.01 -0.45", "Zn -0.32 5.03 -2.72", "O 0.47 -2.93 -3.48", "Zn 3.25 1.89 -5.24", "Zn 2.17 6.74 -2.52", "O 0.51 0.18 -3.36", "Zn 3.31 5.13 -5.16"]}, "run_times": ["the ground state of a slab in VASP, in PBEsol and then r²SCAN and then HSE06, with its answer to a field (118 atoms): 1,308 s on 16 vCPUs (AMD EPYC).", "a core hole of a slab in VASP, in PBEsol and then r²SCAN and then HSE06, 8 runs (118 atoms): 1,060 to 2,101 s each on 16 vCPUs (AMD EPYC, Intel Xeon)."]}